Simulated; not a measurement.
{"formula": "SrAlSiH", "space_group": "P3m1", "property": "surface energy and band edges", "of": {"face": "(1 0 -1 1)", "terminations": ["half a plane of H, with Al at 1.03 Å beneath it as cut", "half a plane of H, with Si at 0.66 Å beneath it as cut"]}, "method": {"name": "r²SCAN on a slab", "program": "dft"}, "notes": ["The cut leaves half of one plane on each side, and a face that ends in a whole plane can have very different values.", "The cut breaks 7.7 Sr–Si (3.30 Å), 5.8 Sr–H (2.50 Å), 3.8 Al–Si (2.48 Å) and 1.9 Al–H (1.74 Å) bonds per nm², besides 7.7 Sr–Al (3.34 Å) contacts, for the two new faces together.", "The slab's two sides differ, so its energy and stress are their means, and any pair of numbers is in the order of the terminations.", "The slab is bare and stoichiometric. A learned potential (PET-OMat) chose its cut."], "caution": "Some of these results are doubtful; see the notes after them.", "structure": {"cell": {"a": 4.217, "c": 4.973}, "sites": [["Sr", "1a", 0, 0, 0], ["Al", "1b", "1/3", "2/3", 0.459], ["Si", "1c", "2/3", "1/3", 0.5534], ["H", "1b", "1/3", "2/3", 0.1099]], "relaxed_in": "r²SCAN", "starting_structure": "a calculated one from the Materials Project", "slab": {"atoms": 56, "thickness_A": 20.6, "surface_cell": {"a": 4.22, "b": 12.34, "gamma": 90.0}}}, "values": {"mean_surface_energy_J_per_m2": null, "ionisation_energy_eV": null, "electron_affinity_eV": null}, "ground_state": {"method": "r²SCAN", "program": "dft", "energy_above_hull_meV_per_atom": 0, "magnetic_order": "none"}, "notes_on_the_results": {"notes": ["As cut, the slab has an electric field inside, from a polar cut or from charge that passes between its sides, and it wasn't relaxed. Another termination of this face needn't have one. Such a field tilts a slab's levels, and makes its energy depend on its thickness. So its figures are unreliable, and none is given as a value.", "The remaining notes are on the crystal's structure and ground state.", "At its size, the gap in r²SCAN is typically 20 to 40% too narrow, by our tests, and can be under half the real one."], "on_the_method": {"known_error": "None applies, since it gives no value."}}, "run_times": {"this_property": ["The learned potential PET-OMat, first guess at the structure, which DFT may not use (4 atoms): 10 s on 4 vCPUs (Intel Xeon).", "The learned potential PET-OMat, screening and relaxations of candidate slabs, 5 runs (at most 128 atoms): from 22 s (1 face) to 2.4 min (14 faces) on 16 vCPUs (AMD EPYC), summing to 4.5 min.", "r²SCAN single point, 17 runs: from 5 s (4 atoms, 384 k-points) to 2.1 min (4 atoms, 3,887 k-points) on 4 vCPUs, summing to 12 min.", "r²SCAN single point, 15 runs: from 14 s (24 atoms, 42 k-points, cell with vacuum) to 4.2 min (56 atoms, 65 k-points, cell with vacuum) on 16 vCPUs, summing to 16 min.", "r²SCAN relaxation in a fixed cell, 7 runs (cell with vacuum): from 17 s (16 atoms, 30 k-points, 4 steps) to 81 s (28 atoms, 81 k-points, 5 steps) on 16 vCPUs, summing to 4.5 min.", "r²SCAN single point with band energies, 2 runs (cell with vacuum): 53 s (24 atoms, 42 k-points, bands at 33 k-points) and 1.7 min (40 atoms, 24 k-points, bands at 29 k-points) on 16 vCPUs (Intel Xeon).", "r²SCAN single point with band energies, 2 runs (4 atoms, bands at 1 k-point): 7 s (288 k-points) and 10 s (243 k-points) on 4 vCPUs (Intel Xeon).", "HSE06 single point with band energies (4 atoms, 243 k-points, bands at 2 k-points): 10 s on 16 vCPUs (AMD EPYC).", "HSE06 single point, 3 runs (cell with vacuum): from 42 s (16 atoms, 16 k-points) to 53 s (20 atoms, 25 k-points) on 16 vCPUs (Intel Xeon), summing to 2.3 min.", "Together these used 8.8 vCPU-hours.", "These runs were for 7 cuts of its faces together."]}}